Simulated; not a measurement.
{"formula": "Zr2CuGe4", "space_group": "Cmcm", "property": "Seebeck coefficient against doping and temperature", "of": {"carriers": "holes"}, "method": {"name": "Boltzmann equation at a constant relaxation time, on r²SCAN's bands with spin–orbit coupling", "program": "The DFT code and BoltzTraP2 26.3.1", "known_error": "In our tests on six undoped semimetals at 300 K, it had the wrong sign in four, and missed the measured coefficients by 9 to 177 μV/K. In later tests with the DFT code on ScAs and WSi₂, whose bands overlap by over 1 eV, it had the right signs, and missed their small coefficients by up to 7 μV/K. Our only test on a doped crystal whose bands overlap by over 0.1 eV in r²SCAN was Cu₃SbSe₄, which is really a semiconductor, and there it missed measured coefficients by up to 340 μV/K. Our checks add no k-points between the lines that a note describes, so a value can occasionally be off by several times what they show, above all where many bands cross near an edge, as in a supercell."}, "notes": ["Each mass is that of one parabolic band with as many holes and the same conductivity or Seebeck coefficient. Those are of the holes alone, and count the undoped crystal's own among them. The Seebeck mass is null where no such band was found.", "The values without an axis are for grains of all orientations side by side.", "While one sign of carrier conducts, the coefficient depends on how the relaxation time changes with energy, and not on its length. The second set of values has scattering in proportion to the density of states, which in doped crystals missed measurements by more, nearly always falling short, and sometimes had the wrong sign. Among undoped semimetals it had the measured sign in CoSi, NbP, NbAs, TaAs and ScAs, but on r²SCAN's bands not in Fe₂VAl.", "Doping only moves the Fermi level in the static crystal's bands, which is crude at 10²¹ per cm³. Phonon drag and polarons are left out, and whether the crystal can be so doped or so heated isn't calculated."], "caution": "Some of these results are doubtful; see the notes after them.", "structure": {"cell": {"a": 3.798, "b": 33.625, "c": 3.776}, "sites": [["Zr", "4c", 0, 0.0479, 0.25], ["Zr", "4c", 0, 0.322, 0.25], ["Cu", "4c", 0, 0.7499, 0.25], ["Ge", "4c", 0, 0.2035, 0.25], ["Ge", "4c", 0, 0.4737, 0.25], ["Ge", "4c", 0, 0.6133, 0.25], ["Ge", "4c", 0, 0.8864, 0.25]], "relaxed_in": "r²SCAN", "starting_structure": "a calculated one from the Materials Project"}, "values": {"net_doping_per_cm3": [1e+18, 1e+19, 1e+20, 1e+21], "seebeck_coefficient_microvolt_per_K": {"300 K": [6, 6, 6, 0], "600 K": [9, 9, 9, 3], "900 K": [12, 12, 12, 7]}, "seebeck_coefficient_with_scattering_by_density_of_states_microvolt_per_K": {"300 K": [-11, -12, -12, -16], "600 K": [-20, -20, -21, -26], "900 K": [-23, -23, -23, -28]}, "seebeck_coefficient_by_axis_microvolt_per_K": {"a": {"300 K": [7, 7, 6, 1], "600 K": [11, 11, 11, 4], "900 K": [14, 14, 14, 8]}, "b": {"300 K": [10, 10, 9, -3], "600 K": [19, 19, 17, 4], "900 K": [27, 27, 26, 15]}, "c": {"300 K": [4, 4, 4, 0], "600 K": [4, 4, 4, 1], "900 K": [5, 5, 5, 4]}}, "conductivity_over_relaxation_time_1e18_per_ohm_m_s": {"300 K": [240, 240, 240, 250], "600 K": [230, 230, 230, 240], "900 K": [220, 220, 220, 230]}, "conductivity_over_relaxation_time_by_axis_1e18_per_ohm_m_s": {"a": {"300 K": [320, 320, 320, 330], "600 K": [310, 310, 310, 320], "900 K": [300, 300, 300, 310]}, "b": {"300 K": [100, 100, 100, 110], "600 K": [95, 95, 95, 99], "900 K": [88, 88, 88, 93]}, "c": {"300 K": [290, 290, 290, 300], "600 K": [290, 290, 290, 290], "900 K": [280, 280, 280, 290]}}, "undoped_seebeck_coefficient_microvolt_per_K": {"300 K": 6, "600 K": 9, "900 K": 12}, "undoped_seebeck_coefficient_with_scattering_by_density_of_states_microvolt_per_K": {"300 K": -11, "600 K": -20, "900 K": -23}, "undoped_seebeck_coefficient_by_axis_microvolt_per_K": {"a": {"300 K": 7, "600 K": 11, "900 K": 14}, "b": {"300 K": 10, "600 K": 19, "900 K": 27}, "c": {"300 K": 4, "600 K": 4, "900 K": 5}}, "undoped_conductivity_over_relaxation_time_1e18_per_ohm_m_s": {"300 K": 240, "600 K": 230, "900 K": 220}, "undoped_conductivity_over_relaxation_time_by_axis_1e18_per_ohm_m_s": {"a": {"300 K": 320, "600 K": 310, "900 K": 300}, "b": {"300 K": 100, "600 K": 95, "900 K": 88}, "c": {"300 K": 290, "600 K": 290, "900 K": 280}}, "undoped_carriers_of_each_sign_per_cm3": {"300 K": 3.7e+21, "600 K": 3.7e+21, "900 K": 3.8e+21}, "fermi_level_below_the_valence_band_top_eV": {"300 K": [0.84, 0.84, 0.85, 0.9], "600 K": [0.83, 0.83, 0.84, 0.89], "900 K": [0.82, 0.82, 0.83, 0.88]}, "conductivity_mass_in_electron_masses": {"300 K": [0.61, 0.61, 0.61, 0.68], "600 K": [0.64, 0.64, 0.65, 0.72], "900 K": [0.68, 0.68, 0.69, 0.76]}, "seebeck_mass_in_electron_masses": {"300 K": [0.99, 0.98, 0.94, null], "600 K": [0.86, 0.85, 0.83, 0.53], "900 K": [0.85, 0.85, 0.83, 0.69]}, "highest_power_factor_over_relaxation_time_1e10_W_per_m_K2_s": {"300 K": 0.93, "600 K": 2.0, "900 K": 3.2}, "doping_at_that_power_factor_per_cm3": {"300 K": 1e+17, "600 K": 1e+17, "900 K": 1e+17}, "seebeck_coefficient_at_that_power_factor_microvolt_per_K": {"300 K": 6, "600 K": 9, "900 K": 12}, "overlap_of_these_bands_eV": 2.39}, "ground_state": {"method": "r²SCAN", "program": "dft", "energy_above_hull_meV_per_atom": 0, "magnetic_order": "none"}, "notes_on_the_results": {"notes": ["The undoped crystal's own electrons and holes change the coefficient by 10 μV/K or more up to 10²¹ per cm³ at 300 K, up to 10²¹ at 600 K and up to 10²¹ at 900 K, and the second set's often at heavier doping and lower temperature too. Those values hang on the overlap, and on giving electrons and holes the same relaxation time.", "The bands have an overlap of 2.39 eV, against an overlap of 2.44 eV without spin–orbit coupling. A narrow gap or an overlap can change much with the method, and these results with it.", "The sums count the calculated bands' states within 1.2 eV of the band edges, with BoltzTraP2's limit on the Fermi function's argument (fd._FD_XMAX) set to 60. For the second set, our script finds the mean squared velocity at each energy in bins of 0.005 meV, on up to eight randomly shifted k-meshes.", "BoltzTraP2 interpolated the bands from 2,491 k-points that symmetry leaves distinct, and misses further points in and around the overlap by about 11 meV. The crystal's lattice planes lie up to 16.8 Å apart, so each k-point near a band edge was put on a line of 16 across the zone, at right angles to those planes. As a check, the sums were repeated with lines of half as many, and with a Fourier series that is smoother from one line to the next, and on a coarser mesh of the interpolated bands, each time with other random shifts. That changes the given tables of Seebeck coefficients and conductivities by 3% or less, with a coefficient's size taken as at least 86 μV/K and at most 500.", "If the real crystal has a gap, even HSE06 may leave it too narrow or closed, since the structure was relaxed without one, which can move the bonds that set it.", "The undoped values hang on the overlap, and the coefficient above all on the assumption that electrons and holes have the same relaxation time. At 300, 600 and 900 K the two sets disagree even in its sign, so the bands alone don't settle it.", "The highest power factor is sought among the dopings of 10¹⁷ to 10²¹ per cm³ that give the coefficient the carriers' own sign, and leave the Fermi level within 0.5 eV of the overlap. At 300, 600 and 900 K it is still rising at one of those limits. At 300, 600 and 900 K its coefficient is under 100 μV/K in size, so the carriers' own conduction of heat would leave a poor thermoelectric."]}, "run_times": {"this_property": ["r²SCAN+SOC single point with band energies, 7 runs (14 atoms, 216 k-points): from 42 s (bands at 45 k-points) to 89 s (bands at 121 k-points) on 16 vCPUs (AMD EPYC), summing to 8.2 min.", "r²SCAN+SOC single point with band energies, 9 runs (14 atoms, 216 k-points): from 1.8 min to 5.6 min (both of those: bands at 192 k-points) on 16 vCPUs (Intel Xeon), summing to 38 min.", "BoltzTraP2, band interpolation and Boltzmann transport, 4 runs (14 atoms, 25 bands): from 1.8 min (1,762 irreducible k-points) to 4.1 min (2,491 irreducible k-points) on 4 vCPUs (AMD EPYC), summing to 10 min.", "Together these used 13 vCPU-hours."]}}